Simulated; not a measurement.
{"series": "A monolayer of SnS", "what_changes": "the strain along x (with y held)", "about": "These values are gathered from the members' own records, and the series may have further members that aren't given here. A pair of members is compared in the methods that have both. The methods disagree on it if two put it in opposite orders, each by more than any stated margin, and it's otherwise too close to tell if one is within that margin. Signs are counted likewise. A percentage is null where the mean size is within the margin. Agreement between methods doesn't show that they're right.", "quantities": [{"quantity": "the size of the polarisation along x, in pC/m", "methods_and_checks": ["Plane-wave PAW DFT in VASP, for free-standing layers with static nuclei, each in its method's own structure. Any values in HSE06 or the RPA are instead single points on the r²SCAN+rVV10 structures. Each layer's type of structure is assumed, and it may never have been made in that form. The layer has two puckered planes, in a rectangular cell of 4 atoms. Its polar shift is the metals' along x (armchair), against the chalcogens that they face across the layer. The barrier is the top of the path over the polar form, with that form's lattice held. A free lattice could instead turn its polar axis by way of the form with the shift along the diagonal, which lies far lower. Polarisations, energies and gaps weren't checked against measurements. r²SCAN+rVV10's polar displacements are 21% off those measured in bulk crystals."], "members": [{"member": "−2% strain", "note": "Its own record lists a doubt.", "r²SCAN+rVV10": 315.0, "r²SCAN": 364.0, "HSE06": 314.0, "PBEsol": 0.0, "LDA": 0.0}, {"member": "0% strain", "r²SCAN+rVV10": 343.0, "r²SCAN": 385.0, "PBEsol": 138.0, "LDA": 113.0, "HSE06": 341.0}, {"member": "+2% strain", "r²SCAN+rVV10": 366.0, "r²SCAN": 404.0, "PBEsol": 206.0, "LDA": 190.0, "HSE06": 364.0}, {"member": "+4% strain", "r²SCAN+rVV10": 386.0, "r²SCAN": 419.0, "PBEsol": 255.0, "LDA": 243.0, "HSE06": 384.0}], "agreement": {"margin": 2.0, "all methods": {"on_each_member's_sign": {"agree": 3, "disagree": 0, "too_close_to_tell": 1}, "on_each_pair's_order": {"agree": 6, "disagree": 0}}, "r²SCAN against r²SCAN+rVV10": {"on_each_member's_sign": {"agree": 4, "disagree": 0}, "on_each_pair's_order": {"agree": 6, "disagree": 0}, "mean_difference": 40.5, "mean_absolute_difference_as_percent_of_the_mean_size": 11.5, "mean_absolute_difference_in_changes_between_members_as_percent_of_their_mean_size": 22.0}, "HSE06 against r²SCAN+rVV10": {"on_each_member's_sign": {"agree": 4, "disagree": 0}, "on_each_pair's_order": {"agree": 6, "disagree": 0}, "mean_difference": -1.75, "mean_absolute_difference_as_percent_of_the_mean_size": 0.5, "mean_absolute_difference_in_changes_between_members_as_percent_of_their_mean_size": 1.3}, "PBEsol against r²SCAN+rVV10": {"on_each_member's_sign": {"agree": 3, "disagree": 0, "too_close_to_tell": 1}, "on_each_pair's_order": {"agree": 6, "disagree": 0}, "mean_difference": -203.0, "mean_absolute_difference_as_percent_of_the_mean_size": 57.5, "mean_absolute_difference_in_changes_between_members_as_percent_of_their_mean_size": 253.0}, "LDA against r²SCAN+rVV10": {"on_each_member's_sign": {"agree": 3, "disagree": 0, "too_close_to_tell": 1}, "on_each_pair's_order": {"agree": 6, "disagree": 0}, "mean_difference": -216.0, "mean_absolute_difference_as_percent_of_the_mean_size": 61.3, "mean_absolute_difference_in_changes_between_members_as_percent_of_their_mean_size": 241.5}}}, {"quantity": "the barrier to uniform reversal with the lattice held, in meV per cell", "methods_and_checks": ["Plane-wave PAW DFT in VASP, for free-standing layers with static nuclei, each in its method's own structure. Any values in HSE06 or the RPA are instead single points on the r²SCAN+rVV10 structures. Each layer's type of structure is assumed, and it may never have been made in that form. The layer has two puckered planes, in a rectangular cell of 4 atoms. Its polar shift is the metals' along x (armchair), against the chalcogens that they face across the layer. The barrier is the top of the path over the polar form, with that form's lattice held. A free lattice could instead turn its polar axis by way of the form with the shift along the diagonal, which lies far lower. Polarisations, energies and gaps weren't checked against measurements. r²SCAN+rVV10's polar displacements are 21% off those measured in bulk crystals."], "members": [{"member": "−2% strain", "note": "Its own record lists a doubt.", "r²SCAN+rVV10": 65.0, "r²SCAN": 122.8, "HSE06": 60.55}, {"member": "0% strain", "r²SCAN+rVV10": 95.31, "r²SCAN": 163.43, "PBEsol": 2.04, "LDA": 0.76, "HSE06": 88.84, "RPA@PBEsol": 91.54}, {"member": "+2% strain", "r²SCAN+rVV10": 131.07, "r²SCAN": 208.98, "PBEsol": 11.45, "LDA": 7.59, "HSE06": 122.31}, {"member": "+4% strain", "r²SCAN+rVV10": 171.06, "r²SCAN": 258.5, "PBEsol": 29.89, "LDA": 22.52, "HSE06": 160.81}], "agreement": {"margin": 0.5, "all methods": {"on_each_member's_sign": {"agree": 4, "disagree": 0}, "on_each_pair's_order": {"agree": 6, "disagree": 0}}, "r²SCAN against r²SCAN+rVV10": {"on_each_member's_sign": {"agree": 4, "disagree": 0}, "on_each_pair's_order": {"agree": 6, "disagree": 0}, "mean_difference": 72.8, "mean_absolute_difference_as_percent_of_the_mean_size": 63.0, "mean_absolute_difference_in_changes_between_members_as_percent_of_their_mean_size": 27.9}, "HSE06 against r²SCAN+rVV10": {"on_each_member's_sign": {"agree": 4, "disagree": 0}, "on_each_pair's_order": {"agree": 6, "disagree": 0}, "mean_difference": -7.48, "mean_absolute_difference_as_percent_of_the_mean_size": 6.5, "mean_absolute_difference_in_changes_between_members_as_percent_of_their_mean_size": 5.6}, "PBEsol against r²SCAN+rVV10": {"on_each_member's_sign": {"agree": 3, "disagree": 0}, "on_each_pair's_order": {"agree": 3, "disagree": 0}, "mean_difference": -118.0, "mean_absolute_difference_as_percent_of_the_mean_size": 89.1, "mean_absolute_difference_in_changes_between_members_as_percent_of_their_mean_size": 63.2}, "LDA against r²SCAN+rVV10": {"on_each_member's_sign": {"agree": 3, "disagree": 0}, "on_each_pair's_order": {"agree": 3, "disagree": 0}, "mean_difference": -122.0, "mean_absolute_difference_as_percent_of_the_mean_size": 92.2, "mean_absolute_difference_in_changes_between_members_as_percent_of_their_mean_size": 71.3}}}, {"quantity": "the energy with no polar shift over the polar form's, on that form's lattice, in meV per cell", "methods_and_checks": ["Plane-wave PAW DFT in VASP, for free-standing layers with static nuclei, each in its method's own structure. Any values in HSE06 or the RPA are instead single points on the r²SCAN+rVV10 structures. Each layer's type of structure is assumed, and it may never have been made in that form. The layer has two puckered planes, in a rectangular cell of 4 atoms. Its polar shift is the metals' along x (armchair), against the chalcogens that they face across the layer. The barrier is the top of the path over the polar form, with that form's lattice held. A free lattice could instead turn its polar axis by way of the form with the shift along the diagonal, which lies far lower. Polarisations, energies and gaps weren't checked against measurements. r²SCAN+rVV10's polar displacements are 21% off those measured in bulk crystals."], "members": [{"member": "−2% strain", "note": "Its own record lists a doubt.", "r²SCAN+rVV10": 79.9, "r²SCAN": 166.47, "PBEsol": 0.0, "LDA": 0.0, "HSE06": 74.84}, {"member": "0% strain", "r²SCAN+rVV10": 124.56, "r²SCAN": 232.14, "PBEsol": 2.2, "LDA": 0.85, "HSE06": 116.41}, {"member": "+2% strain", "r²SCAN+rVV10": 179.76, "r²SCAN": 307.55, "PBEsol": 12.58, "LDA": 7.85, "HSE06": 168.79}, {"member": "+4% strain", "r²SCAN+rVV10": 244.81, "r²SCAN": 391.48, "PBEsol": 32.56, "LDA": 23.8, "HSE06": 231.31}], "agreement": {"margin": 0.5, "all methods": {"on_each_member's_sign": {"agree": 3, "disagree": 0, "too_close_to_tell": 1}, "on_each_pair's_order": {"agree": 6, "disagree": 0}}, "r²SCAN against r²SCAN+rVV10": {"on_each_member's_sign": {"agree": 4, "disagree": 0}, "on_each_pair's_order": {"agree": 6, "disagree": 0}, "mean_difference": 117.0, "mean_absolute_difference_as_percent_of_the_mean_size": 74.5, "mean_absolute_difference_in_changes_between_members_as_percent_of_their_mean_size": 36.5}, "PBEsol against r²SCAN+rVV10": {"on_each_member's_sign": {"agree": 3, "disagree": 0, "too_close_to_tell": 1}, "on_each_pair's_order": {"agree": 6, "disagree": 0}, "mean_difference": -145.0, "mean_absolute_difference_as_percent_of_the_mean_size": 92.5, "mean_absolute_difference_in_changes_between_members_as_percent_of_their_mean_size": 80.4}, "LDA against r²SCAN+rVV10": {"on_each_member's_sign": {"agree": 3, "disagree": 0, "too_close_to_tell": 1}, "on_each_pair's_order": {"agree": 6, "disagree": 0}, "mean_difference": -149.0, "mean_absolute_difference_as_percent_of_the_mean_size": 94.8, "mean_absolute_difference_in_changes_between_members_as_percent_of_their_mean_size": 85.7}, "HSE06 against r²SCAN+rVV10": {"on_each_member's_sign": {"agree": 4, "disagree": 0}, "on_each_pair's_order": {"agree": 6, "disagree": 0}, "mean_difference": -9.42, "mean_absolute_difference_as_percent_of_the_mean_size": 6.0, "mean_absolute_difference_in_changes_between_members_as_percent_of_their_mean_size": 5.1}}}, {"quantity": "the polar shift along x, in Å", "methods_and_checks": ["Plane-wave PAW DFT in VASP, for free-standing layers with static nuclei, each in its method's own structure. Any values in HSE06 or the RPA are instead single points on the r²SCAN+rVV10 structures. Each layer's type of structure is assumed, and it may never have been made in that form. The layer has two puckered planes, in a rectangular cell of 4 atoms. Its polar shift is the metals' along x (armchair), against the chalcogens that they face across the layer. The barrier is the top of the path over the polar form, with that form's lattice held. A free lattice could instead turn its polar axis by way of the form with the shift along the diagonal, which lies far lower. Polarisations, energies and gaps weren't checked against measurements. r²SCAN+rVV10's polar displacements are 21% off those measured in bulk crystals."], "members": [{"member": "−2% strain", "note": "Its own record lists a doubt.", "r²SCAN+rVV10": 0.377, "r²SCAN": 0.462, "PBEsol": 0.004, "LDA": -0.002}, {"member": "0% strain", "r²SCAN+rVV10": 0.427, "r²SCAN": 0.511, "PBEsol": 0.146, "LDA": 0.115}, {"member": "+2% strain", "r²SCAN+rVV10": 0.476, "r²SCAN": 0.561, "PBEsol": 0.229, "LDA": 0.199}, {"member": "+4% strain", "r²SCAN+rVV10": 0.523, "r²SCAN": 0.609, "PBEsol": 0.298, "LDA": 0.267}], "agreement": {"margin": 0.01, "all methods": {"on_each_member's_sign": {"agree": 3, "disagree": 0, "too_close_to_tell": 1}, "on_each_pair's_order": {"agree": 6, "disagree": 0}}, "r²SCAN against r²SCAN+rVV10": {"on_each_member's_sign": {"agree": 4, "disagree": 0}, "on_each_pair's_order": {"agree": 6, "disagree": 0}, "mean_difference": 0.085, "mean_absolute_difference_as_percent_of_the_mean_size": 18.9, "mean_absolute_difference_in_changes_between_members_as_percent_of_their_mean_size": 1.2}, "PBEsol against r²SCAN+rVV10": {"on_each_member's_sign": {"agree": 3, "disagree": 0, "too_close_to_tell": 1}, "on_each_pair's_order": {"agree": 6, "disagree": 0}, "mean_difference": -0.282, "mean_absolute_difference_as_percent_of_the_mean_size": 62.5, "mean_absolute_difference_in_changes_between_members_as_percent_of_their_mean_size": 98.2}, "LDA against r²SCAN+rVV10": {"on_each_member's_sign": {"agree": 3, "disagree": 0, "too_close_to_tell": 1}, "on_each_pair's_order": {"agree": 6, "disagree": 0}, "mean_difference": -0.306, "mean_absolute_difference_as_percent_of_the_mean_size": 67.9, "mean_absolute_difference_in_changes_between_members_as_percent_of_their_mean_size": 83.0}}}, {"quantity": "the gap, in eV", "methods_and_checks": ["Plane-wave PAW DFT in VASP, for free-standing layers with static nuclei, each in its method's own structure. Any values in HSE06 or the RPA are instead single points on the r²SCAN+rVV10 structures. Each layer's type of structure is assumed, and it may never have been made in that form. The layer has two puckered planes, in a rectangular cell of 4 atoms. Its polar shift is the metals' along x (armchair), against the chalcogens that they face across the layer. The barrier is the top of the path over the polar form, with that form's lattice held. A free lattice could instead turn its polar axis by way of the form with the shift along the diagonal, which lies far lower. Polarisations, energies and gaps weren't checked against measurements. r²SCAN+rVV10's polar displacements are 21% off those measured in bulk crystals."], "members": [{"member": "−2% strain", "note": "Its own record lists a doubt.", "r²SCAN+rVV10": 1.805, "r²SCAN": 1.883, "PBEsol": 1.207, "PBEsol with spin–orbit coupling": 1.168, "LDA": 1.063, "HSE06": 2.188}, {"member": "0% strain", "r²SCAN+rVV10": 1.862, "r²SCAN": 1.914, "PBEsol": 1.243, "PBEsol with spin–orbit coupling": 1.178, "LDA": 1.174, "HSE06": 2.206}, {"member": "+2% strain", "r²SCAN+rVV10": 1.886, "r²SCAN": 1.95, "PBEsol": 1.235, "PBEsol with spin–orbit coupling": 1.167, "LDA": 1.195, "HSE06": 2.238}, {"member": "+4% strain", "r²SCAN+rVV10": 1.915, "r²SCAN": 1.987, "PBEsol": 1.267, "PBEsol with spin–orbit coupling": 1.2, "LDA": 1.185, "HSE06": 2.275}], "agreement": {"margin": 0.02, "all methods": {"on_each_member's_sign": {"agree": 4, "disagree": 0}, "on_each_pair's_order": {"agree": 1, "disagree": 0, "too_close_to_tell": 5}}, "r²SCAN against r²SCAN+rVV10": {"on_each_member's_sign": {"agree": 4, "disagree": 0}, "on_each_pair's_order": {"agree": 6, "disagree": 0}, "mean_difference": 0.0665, "mean_absolute_difference_as_percent_of_the_mean_size": 3.6, "mean_absolute_difference_in_changes_between_members_as_percent_of_their_mean_size": 24.3}, "PBEsol against r²SCAN+rVV10": {"on_each_member's_sign": {"agree": 4, "disagree": 0}, "on_each_pair's_order": {"agree": 5, "disagree": 0, "too_close_to_tell": 1}, "mean_difference": -0.629, "mean_absolute_difference_as_percent_of_the_mean_size": 33.7, "mean_absolute_difference_in_changes_between_members_as_percent_of_their_mean_size": 53.1}, "PBEsol with spin–orbit coupling against r²SCAN+rVV10": {"on_each_member's_sign": {"agree": 4, "disagree": 0}, "on_each_pair's_order": {"agree": 3, "disagree": 0, "too_close_to_tell": 3}, "mean_difference": -0.689, "mean_absolute_difference_as_percent_of_the_mean_size": 36.9, "mean_absolute_difference_in_changes_between_members_as_percent_of_their_mean_size": 78.2}, "LDA against r²SCAN+rVV10": {"on_each_member's_sign": {"agree": 4, "disagree": 0}, "on_each_pair's_order": {"agree": 4, "disagree": 0, "too_close_to_tell": 2}, "mean_difference": -0.713, "mean_absolute_difference_as_percent_of_the_mean_size": 38.2, "mean_absolute_difference_in_changes_between_members_as_percent_of_their_mean_size": 56.8}, "HSE06 against r²SCAN+rVV10": {"on_each_member's_sign": {"agree": 4, "disagree": 0}, "on_each_pair's_order": {"agree": 5, "disagree": 0, "too_close_to_tell": 1}, "mean_difference": 0.36, "mean_absolute_difference_as_percent_of_the_mean_size": 19.3, "mean_absolute_difference_in_changes_between_members_as_percent_of_their_mean_size": 35.3}}}]}